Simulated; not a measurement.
{"formula": "Sr3Ti2NbO9", "space_group": "P-3m1", "property": "magnetic ground state among collinear orders", "method": {"name": "r²SCAN+U (U = 1.4 eV on Ti)", "program": "dft", "known_error": "On oxides and halides with a U in our tests, it told rightly whether a magnet has a net moment or is an antiferromagnet in 158 of 184, missed measured ordered moments by 0.3 μB on average, and gave an order to 10 of 11 that really have none. Its competing phases and elements may have used one too. Put on one zero, their energies agreed within 0.13 meV per atom in nine of ten, but about one magnetic run in fifty ended in another state."}, "caution": "Some of these results are doubtful; see the notes after them.", "structure": {"cell": {"a": 5.591, "c": 6.855}, "sites": [["Sr", "1a", 0, 0, 0], ["Sr", "2d", "1/3", "2/3", 0.3278], ["Ti", "2d", "1/3", "2/3", 0.8397], ["Nb", "1b", 0, 0, 0.5], ["O", "3e", 0.5, 0, 0], ["O", "6i", 0.1677, 0.8323, 0.6682]], "relaxed_in": "r²SCAN+U (U = 1.4 eV on Ti)", "starting_structure": "a calculated one from the Alexandria database"}, "values": {"magnetic_order": "none", "kind_of_order_is_decided_in_this_method": true, "net_moment_μB_per_formula_unit": 0.0, "list_of_orders": [{"order": "parallel spins (0.2 μB on Ti)", "energy_meV_per_magnetic_atom": -3.9}, {"order": "no moments", "energy_meV_per_magnetic_atom": 0}]}, "ground_state": {"method": "r²SCAN+U", "program": "dft", "energy_above_hull_meV_per_atom": 0}, "notes_on_the_results": {"notes": ["By their coarse meshes of k-points, the list's energies can be several meV off.", "This is the lowest state found from nine collinear starts. The list's distances and energies, per Ti or Nb atom, are from rougher runs with fewer k-points, on the structure relaxed from parallel spins. The differences below zero are too small for those runs to tell, and the lowest had no final run.", "The ground state's Fermi level lies about 0.5 eV above a gap of about 2.7 eV, with 1 electron between them for every 15 atoms.", "The crystal comes out as a metal with its U, which suits insulators: a U favours moments, and an order of charges or orbitals that would open a gap can be missed."]}}